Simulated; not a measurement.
{"formula": "Ag3VS4", "space_group": "P-43m", "property": "orbital make-up of the electronic states", "method": {"name": "r²SCAN+rVV10, with Löwdin's projections of the states", "program": "our DFT code", "known_error": "In our tests on 61 crystals, our DFT code and VASP agreed within 0.05 eV on a centre and 1 point on a share nine times in ten, but another choice of orbitals often changes a share by 10 to 60% of itself, and typically moves a centre by 0.1 eV, or by 0.3 for an early metal's d and 0.7 for a metal's p."}, "notes": ["Our DFT code projects the states on free atoms' orbitals, made orthogonal by Löwdin's method, and our own script averages over energy, so counts and shares are approximate.", "A shell's centre is the mean energy of the middle 80% of its filled states, over all its element's atoms, and its marks are the means around their 10% and 90% points. Its count includes its share of the bonds, so a formally empty shell has one too.", "Energies are from the valence-band top, and states are counted down to −12 eV, or −17 for V 3d and S 3p. A shell may have gaps between its marks, so its centre is a mean and needn't be a level. Weight in a distant band can pull a mark far out, and the centre too.", "The shares of the highest filled and the lowest empty state are means over any states that are degenerate with them. Those within 0.3 eV can differ, since a flatter band nearby can outweigh that state.", "The rest of the states lies in shells that aren't named, such as most elements' outer s, or in no orbital, as between the atoms. Most metals' empty p shells aren't projected on, so their neighbours' counts and shares take in part of that weight.", "The remaining notes are on the crystal's structure and ground state.", "r²SCAN+rVV10 puts Cu's and Ag's filled d levels too high, so such a compound's gap is typically 0.6 to 1.1 eV too narrow, and can close."], "values": {"filled_shells": {"Ag 4d": {"electrons_per_atom": 9.7, "centre_eV": -4.07, "lower_mark_eV": -5.5, "upper_mark_eV": -2.0}, "V 3d": {"electrons_per_atom": 3.8, "centre_eV": -3.17, "lower_mark_eV": -6.8, "upper_mark_eV": -1.9}, "S 3p": {"electrons_per_atom": 4.7, "centre_eV": -3.45, "lower_mark_eV": -5.5, "upper_mark_eV": -0.7}}, "shares_within_0.3_eV_of_the_valence_band_top_percent": {"S 3p": 68, "Ag 4d": 29, "the rest": 3}, "shares_within_0.3_eV_of_the_conduction_band_bottom_percent": {"V 3d": 71, "S 3p": 19, "Ag 4d": 5, "the rest": 4}, "shares_of_the_highest_filled_state_percent": {"S 3p": 69, "Ag 4d": 30, "the rest": 2}, "shares_of_the_lowest_empty_state_percent": {"V 3d": 80, "S 3p": 10, "Ag 4d": 6, "the rest": 4}}, "structure": {"cell": {"a": 5.922}, "sites": [["Ag", "3c", 0, 0.5, 0.5], ["V", "1b", 0.5, 0.5, 0.5], ["S", "4e", 0.2817, 0.2817, 0.2817]], "relaxed_in": "r²SCAN+rVV10", "starting_structure": "a calculated one, made by putting other elements into a structure from the Materials Project or the Crystallography Open Database and relaxing it with the learned potential PET-OMat"}, "ground_state": {"method": "r²SCAN+rVV10", "program": "our DFT code", "energy_above_hull_meV_per_atom": 58, "magnetic_order": "none"}, "notes_on_the_results": {"notes": ["The remaining notes are on the crystal's structure and ground state.", "The crystal lies 58 meV per atom above another structure of this formula, one from our own calculations in space group Pmn2_1."]}, "run_times": {"this_property": ["Our DFT code, r²SCAN+rVV10 single point with density of states (8 atoms, 5×5×5 k-mesh, 10×10×10 k-mesh for the density of states): 11 s on 16 vCPUs (AMD EPYC)."]}}